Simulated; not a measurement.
{"formula": "RhInGa", "space_group": "Pnma", "property": "relaxed structure and formation energy", "method": {"name": "r²SCAN", "program": "dft", "known_error": "On alloys and other crystals with few anions or none in our tests, it missed measured formation enthalpies by 0.05 eV per atom and volumes by 1.5% on average. Its competing phases and elements may have used any of our builds. Put on one zero, their energies agreed within 0.13 meV per atom in nine of ten, but about one magnetic run in fifty ended in another state."}, "notes": ["A learned potential took the relaxation's first steps, and DFT finished it. No distortion of lower symmetry was looked for, except any that an order of spins or orbitals brings, so the crystal may be unstable against one.", "The hull is built from a list of measured and predicted phases of these elements, in the same method. Most of those were relaxed by a learned potential and then loosely by DFT, which in a few left the potential's cell as it was.", "In our tests the cohesive energies of 22 transition metals missed by 0.4 eV per atom on average, and a compound carries its elements' errors in proportion.", "The states at the Fermi level are averaged over about 0.1 eV.", "The formation energy is relative to fcc Rh, tetragonal In and α-Ga.", "Our list of phases has no other structure of this formula, so none was compared."], "structure": {"cell": {"a": 6.136, "b": 3.941, "c": 8.368}, "sites": [["Rh", "4c", 0.2337, 0.25, 0.1585], ["In", "4c", 0.4486, 0.25, 0.8467], ["Ga", "4c", 0.3589, 0.25, 0.4604]], "relaxed_in": "r²SCAN", "before_relaxation": {"source": "a calculated one from the Alexandria database", "space_group": "Pnma", "cell": {"a": 6.258, "b": 3.958, "c": 8.427}, "sites": [["Rh", "4c", 0.2345, 0.25, 0.1563], ["In", "4c", 0.4499, 0.25, 0.8454], ["Ga", "4c", 0.359, 0.25, 0.4585]]}}, "values": {"formation_energy_eV_per_atom": -0.511, "energy_above_hull_meV_per_atom": 25, "cohesive_energy_eV_per_atom": 4.07, "band_gap_eV": 0.0, "states_at_fermi_level_per_eV_per_atom": 0.3, "unenhanced_sommerfeld_coefficient_mJ_per_K2_per_mol_of_atoms": 0.7, "density_g_per_cm3": 9.44, "volume_Å3_per_atom": 16.86, "magnetic_order": "none", "dimensions_of_bonding": 3, "is_polar": false, "nearest_neighbours_Å": {"Rh–Ga": 2.51, "Rh–In": 2.76}, "neighbours": {"Rh": "4 Ga (1 at 2.51 and 3 at 2.64 Å) and 5 In (2 at 2.76, 2 at 2.77 and 1 at 2.92 Å)", "In": "5 Rh (2 at 2.76, 2 at 2.77 and 1 at 2.92 Å), 4 Ga (2 at 2.89, 1 at 2.99 and 1 at 3.28 Å) and 2 In at 3.30 Å", "Ga": "4 Rh (1 at 2.51 and 3 at 2.64 Å), 2 Ga at 2.71 Å and 4 In (2 at 2.89, 1 at 2.99 and 1 at 3.28 Å)"}, "shortest_distances_of_other_pairs_Å": {"Rh–Rh": 3.43}, "lowest_mixture_of_other_formulas": [{"formula": "Rh3Ga5", "space_group": "P-1", "share_of_atoms": 0.444, "formation_energy_eV_per_atom": -0.633, "structure_is_from": "the Materials Project"}, {"formula": "RhIn3", "space_group": "P4_2/mnm", "share_of_atoms": 0.444, "formation_energy_eV_per_atom": -0.392, "structure_is_from": "the Materials Project"}, {"formula": "RhGa", "space_group": "Pm-3m", "share_of_atoms": 0.111, "formation_energy_eV_per_atom": -0.727, "structure_is_from": "the Materials Project"}], "energy_above_that_mixture_meV_per_atom": 25}, "notes_on_the_results": {"notes": ["No lower state came from starting with parallel spins."]}, "run_times": {"relaxation_and_ground_state": ["The learned potential PET-MAD, first guess at the structure, which DFT may not use (12 atoms): 17 s on 4 vCPUs (AMD EPYC).", "r²SCAN single point, 5 runs (12 atoms): from 10 s (144 k-points, light settings) to 20 s (54 k-points, spin-polarised) on 4 vCPUs (AMD EPYC), summing to 72 s.", "r²SCAN relaxation (12 atoms, 200 k-points, 6 steps): 13 s on 16 vCPUs (AMD EPYC).", "r²SCAN single point with band energies (12 atoms, 240 k-points, bands at 219 k-points): 22 s on 16 vCPUs (AMD EPYC).", "Together these used 15 vCPU-minutes."]}}